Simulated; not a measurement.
{"formula": "TlCuHgS2", "space_group": "P2/c", "property": "band gap", "method": {"name": "HSE06, without phonons or spin–orbit coupling, but for the values that name the coupling", "program": "dft", "known_error": "In our tests on 80 compounds of Cu or Ag, HSE06 missed the measured gap by 0.35 eV on average, and was usually too narrow."}, "notes": ["HSE06's band edges were sought on its k-mesh, at points where the ground state's bands lie at or near their edges, and where its own levels pointed to a narrower gap. So a place that symmetry doesn't fix is usually taken from those bands, and is only rough.", "The change that spin–orbit coupling makes to the gap is from HSE06 made self-consistent with it.", "Coordinates of k are in the reciprocal axes of the conventional cell."], "values": {"band_gap_eV": 0.93, "gap_type": "indirect", "valence_top_at": "zone-boundary point k = (0, 0.5, 0)", "conduction_bottom_at": "zone-boundary point k = (0.5, 0, 0)", "least_direct_gap_eV": 1.64, "least_direct_gap_at": "near k = (0.14, 0.44, −0.19)", "band_gap_with_spin_orbit_eV": 0.86, "least_direct_gap_with_spin_orbit_eV": 1.57}, "structure": {"cell": {"a": 6.714, "b": 5.146, "c": 7.234, "beta": 105.6}, "sites": [["Tl", "2e", 0, 0.3102, 0.25], ["Cu", "2b", 0.5, 0.5, 0], ["Hg", "2f", 0.5, 0.9244, 0.25], ["S", "4g", 0.263, 0.2136, 0.9609]], "relaxed_in": "r²SCAN+rVV10", "starting_structure": "a calculated one from the Alexandria database"}, "ground_state": {"method": "r²SCAN+rVV10", "program": "dft", "energy_above_hull_meV_per_atom": 71, "band_gap_eV": 0.44, "band_gap_with_spin_orbit_eV": 0.38, "magnetic_order": "none"}, "run_times": {"this_property": ["HSE06 single point with band energies, 2 runs (10 atoms): 15 s (18 k-points, bands at 3 k-points) and 19 s (64 k-points, bands at 4 k-points) on 16 vCPUs (Intel Xeon).", "HSE06 single point (10 atoms, 64 k-points): 24 s on 16 vCPUs (Intel Xeon).", "HSE06+SOC single point with band energies (10 atoms, 18 k-points, bands at 3 k-points): 86 s on 16 vCPUs (Intel Xeon).", "Together these used 38 vCPU-minutes."]}}